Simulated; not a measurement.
{"material": "amorphous BeO on monolayer MoTe₂", "family": "amorphous insulators on monolayer channels", "design": {"channel": "MoTe2", "host": "Be", "guest": null, "share": 0.2, "nitrogen": 0}, "what": "one periodic stack of amorphous BeO and monolayer MoTe₂, with two interfaces", "formula": "Be104Mo12H8O108Te24", "method": "A stack is periodic, with one perfect trigonal prismatic sheet of 12 formula units between the two faces of a film of the insulator. The film was melted and quenched alone by the learned potential PET-MAD, with every mass set to 25 u, and four hydrogens on each face, which extra anions balance (two H₂O in an oxide). Restraints kept it within 21 Å, the anions apart, and each hydrogen on an anion near its face. That potential, with D3's dispersion, laid the sheet on the film and set the stack's height. Then r²SCAN+rVV10 relaxed its atoms for up to about eight steps at Γ, and r²SCAN at one other k-point lined up the sheet and the film's middle by the potentials at their atoms. The insulator's edges are medians over 6 cells of the glass alone, which PET-MAD quenched and r²SCAN relaxed. They are from PBE0 with 1/ε∞ of exact exchange, in one snapshot of PET-MAD's zero-point and 300 K vibrations. The sheet is cut from the 2H crystal, as r²SCAN+rVV10 relaxes that. Its edges are the free sheet's in HSE06, each moved as spin–orbit coupling moves r²SCAN's. The code is our DFT code, but for the crystal, the spin–orbit shifts and the glass's ε∞, which are VASP's.", "check_against_measurements": {"summary": "This method failed its check, against 20 barriers for holes by photoemission on MoS₂ and WS₂ of one or more layers. A change of insulator was 1.31 eV off (root mean square), where 0.5 was allowed and predicting no change gives 1.28. The values were 1.0 eV off, and the worst, one each of TiO₂ and ZnO, 2.5 eV. Three changes of channel on silica were 0.95 eV off, against 0.57. Six conduction edges by internal photoemission were from 0.4 eV too low to 1.4 eV too high. These figures are from before hydrogen was tethered to the anions in the melt. The channel's gap, which the barrier for electrons subtracts, is unchecked, as are the density, the permittivity and the bonds.", "properties": {}}, "caveats": ["The barriers rest on the dipoles of the film's faces, which the potential and the assumed amount of hydrogen set, and the standard errors leave that out. The potential feels no long-range field, and nothing keeps a film unpolarised. So a stack's barriers are for the film's middle, between faces whose own can differ by 2 eV. An insulator that is grown on a sheet may meet it quite differently, and its screening of the sheet's gap isn't included.", "A stack has a gap if r²SCAN gives it over 0.3 eV at its one k-point. The others are averaged in, and the mean is unsound if they are the majority.", "By our own rule, a cell is partly crystallised if its cations' strongest Bragg peak is over half a perfect crystal's. Glassy ones have 0.15 to 0.4 of it, and some lie between.", "The hybrid's gaps of these glasses can miss those of real films by about 2 eV either way. Silica's is 9.9 eV against a measured 8.9 (Afanas'ev and Stesmans, 2000).", "The quick quench leaves defects in some films, such as molecules of water, or silicon with under four anions."], "this_stack": {"electron_barrier_ev": 3.086, "hole_barrier_ev": 3.876, "r2scan_gap_at_one_k_point_ev": 1.52}, "mean_of_all_stacks": {"electron_barrier_ev": 3.506, "hole_barrier_ev": 3.456, "percent_with_a_gap": 100.0}, "partly_crystallised": false, "strongest_bragg_peak_of_the_cations": 0.218, "closest_pair_across_without_hydrogen": {"atoms": "Te–Be", "angstrom": 3.09}, "hydrogens_on_no_anion": 0, "oxygens_with_two_or_more_hydrogens": 0, "quench_ps": 15.3, "structure_from_learned_potential": {"lattice_angstrom": [[12.271, 0.0, 0.0], [-6.135, 10.627, 0.0], [0.0, 0.0, 23.857]], "sites_fractional": [["Mo", 0.1842, 0.6854, 0.0848], ["Te", 0.8506, 0.3518, 0.0091], ["Te", 0.8491, 0.3509, 0.1601], ["Mo", 0.35, 0.0187, 0.0831], ["Te", 0.0184, 0.6862, 0.0102], ["Te", 0.0176, 0.6851, 0.1606], ["Mo", 0.183, 0.1839, 0.0835], ["Te", 0.8534, 0.853, 0.0076], ["Te", 0.8497, 0.8514, 0.1592], ["Mo", 0.3509, 0.5194, 0.0828], ["Te", 0.017, 0.1857, 0.0083], ["Te", 0.0164, 0.1832, 0.1593], ["Mo", 0.518, 0.8537, 0.0809], ["Te", 0.1809, 0.5169, 0.0105], ["Te", 0.1849, 0.518, 0.1596], ["Mo", 0.518, 0.3518, 0.0832], ["Te", 0.1829, 0.0176, 0.0079], ["Te", 0.1849, 0.0192, 0.1597], ["Mo", 0.6864, 0.6862, 0.0818], ["Te", 0.3498, 0.3509, 0.0081], ["Te", 0.3509, 0.3526, 0.1579], ["Mo", 0.851, 0.018, 0.0833], ["Te", 0.5182, 0.6853, 0.0062], ["Te", 0.5205, 0.6896, 0.1546], ["Mo", 0.6835, 0.1855, 0.0836], ["Te", 0.3477, 0.8498, 0.0076], ["Te", 0.3535, 0.8539, 0.1574], ["Mo", 0.851, 0.5186, 0.0846], ["Te", 0.5165, 0.1846, 0.0078], ["Te", 0.517, 0.1852, 0.1588], ["Mo", 0.018, 0.8529, 0.0847], ["Te", 0.6853, 0.5173, 0.0076], ["Te", 0.6836, 0.5197, 0.1586], ["Mo", 0.0155, 0.3501, 0.0851], ["Te", 0.6862, 0.0208, 0.0075], ["Te", 0.6831, 0.0177, 0.1577], ["Be", 0.1081, 0.5297, 0.4913], ["O", 0.3772, 0.9296, 0.6574], ["Be", 0.4483, 0.1309, 0.8601], ["O", 0.4504, 0.5884, 0.2721], ["O", 0.1404, 0.8452, 0.4909], ["Be", 0.3955, 0.2708, 0.7982], ["O", 0.2079, 0.6067, 0.8057], ["O", 0.4618, 0.4699, 0.6973], ["Be", 0.9701, 0.5346, 0.3443], ["Be", 0.8117, 0.0803, 0.8584], ["Be", 0.1659, 0.5, 0.86], ["O", 0.7895, 0.6902, 0.7009], ["Be", 0.9229, 0.9031, 0.4134], ["O", 0.3071, 0.2338, 0.4716], ["Be", 0.1954, 0.1946, 0.5112], ["Be", 0.1161, 0.9542, 0.3729], ["Be", 0.8476, 0.3286, 0.7546], ["O", 0.873, 0.9942, 0.8682], ["O", 0.5661, 0.6387, 0.3657], ["Be", 0.9003, 0.5486, 0.4717], ["Be", 0.5191, 0.9495, 0.5437], ["Be", 0.3645, 0.8039, 0.6164], ["Be", 0.5826, 0.8807, 0.8474], ["Be", 0.3703, 0.0228, 0.6122], ["O", 0.7195, 0.0131, 0.6612], ["O", 0.3345, 0.8382, 0.4433], ["Be", 0.6922, 0.9218, 0.4894], ["Be", 0.629, 0.2663, 0.7112], ["O", 0.6886, 0.6313, 0.8005], ["Be", 0.4076, 0.4425, 0.8164], ["Be", 0.3671, 0.5201, 0.5494], ["O", 0.9542, 0.615, 0.6746], ["O", 0.6413, 0.9211, 0.5541], ["O", 0.4503, 0.4404, 0.4103], ["Be", 0.1704, 0.3047, 0.5966], ["O", 0.8995, 0.0427, 0.5777], ["Be", 0.4545, 0.5725, 0.7358], ["Be", 0.0327, 0.3052, 0.6981], ["Be", 0.4284, 0.8653, 0.7719], ["Be", 0.2527, 0.8306, 0.6931], ["Be", 0.0075, 0.0014, 0.3175], ["O", 0.6335, 0.7914, 0.4602], ["O", 0.6492, 0.812, 0.8309], ["O", 0.1165, 0.3843, 0.8169], ["O", 0.1133, 0.4529, 0.7089], ["O", 0.8924, 0.2346, 0.2747], ["O", 0.8041, 0.0068, 0.7596], ["O", 0.7272, 0.6979, 0.5313], ["O", 0.4299, 0.8086, 0.8338], ["O", 1.0, 0.8259, 0.4044], ["Be", 0.8849, 0.8039, 0.5347], ["Be", 0.587, 0.0856, 0.8717], ["O", 0.7548, 0.4666, 0.8294], ["O", 0.9548, 0.7046, 0.777], ["O", 0.4937, 0.6491, 0.5491], ["O", 0.0518, 0.2021, 0.7488], ["O", 0.455, 0.8106, 0.2757], ["O", 0.0623, 0.3086, 0.5588], ["Be", 0.0446, 0.7018, 0.5265], ["O", 0.0305, 0.6861, 0.3239], ["Be", 0.3547, 0.1775, 0.6898], ["Be", 0.3941, 0.1824, 0.4761], ["Be", 0.0071, 0.7253, 0.7161], ["Be", 0.365, 0.3739, 0.4589], ["O", 0.2886, 0.3194, 0.8001], ["O", 0.0087, 0.8576, 0.8693], ["O", 0.091, 0.4077, 0.4589], ["O", 0.8951, 0.0126, 0.295], ["O", 0.8197, 0.1944, 0.6008], ["Be", 0.3204, 0.7586, 0.4968], ["Be", 0.7649, 0.2578, 0.5628], ["Be", 0.0671, 0.7705, 0.8734], ["Be", 0.9604, 0.2009, 0.5954], ["Be", 0.7037, 0.657, 0.5926], ["O", 0.5966, 0.2141, 0.8604], ["O", 0.7076, 0.6194, 0.4306], ["Be", 0.2224, 0.5763, 0.686], ["O", 0.3462, 0.1446, 0.8333], ["O", 0.4088, 0.1651, 0.6324], ["Be", 0.2174, 0.737, 0.8045], ["O", 0.7089, 0.2839, 0.7627], ["Be", 0.7654, 0.1605, 0.664], ["O", 0.6627, 0.7379, 0.6255], ["Be", 0.5902, 0.5147, 0.3901], ["O", 0.4783, 0.7902, 0.6356], ["O", 0.2495, 0.6154, 0.4939], ["O", 0.5517, 0.0195, 0.4791], ["O", 0.8817, 0.2072, 0.8265], ["Be", 0.0986, 0.4813, 0.7719], ["O", 0.0678, 0.1691, 0.4806], ["Be", 0.4873, 0.097, 0.5091], ["O", 0.8779, 0.2443, 0.7136], ["Be", 0.6734, 0.3307, 0.5041], ["Be", 0.7849, 0.8886, 0.3204], ["O", 0.2665, 0.8712, 0.2986], ["O", 0.2467, 0.9726, 0.3899], ["Be", 0.7553, 0.0202, 0.5963], ["O", 0.2129, 0.6897, 0.6594], ["O", 0.0424, 0.0398, 0.3835], ["Be", 0.7553, 0.5188, 0.4125], ["O", 0.205, 0.7993, 0.8594], ["O", 0.6118, 0.1521, 0.6713], ["Be", 0.828, 0.0964, 0.2919], ["O", 0.5814, 0.7163, 0.7264], ["Be", 0.3491, 0.8713, 0.8687], ["O", 0.9385, 0.9137, 0.4851], ["Be", 0.0751, 0.6592, 0.6374], ["Be", 0.4816, 0.7249, 0.6866], ["O", 0.0142, 0.5678, 0.5046], ["Be", 0.6499, 0.5009, 0.8215], ["O", 0.6204, 0.2229, 0.3229], ["Be", 0.5199, 0.3848, 0.7061], ["Be", 0.0284, 0.3642, 0.3996], ["O", 0.3018, 0.576, 0.8876], ["O", 0.9698, 0.6208, 0.875], ["O", 0.3008, 0.5416, 0.3912], ["Be", 0.6279, 0.0952, 0.3472], ["O", 0.2549, 0.6372, 0.2986], ["Be", 0.1306, 0.9794, 0.713], ["Be", 0.4274, 0.5451, 0.3887], ["O", 0.1242, 0.9757, 0.7776], ["Be", 0.685, 0.9721, 0.7219], ["Be", 0.9008, 0.5475, 0.8144], ["Be", 0.3578, 0.6456, 0.8292], ["O", 0.96, 0.8609, 0.5928], ["Be", 0.6058, 0.7009, 0.5088], ["O", 0.8181, 0.0415, 0.4706], ["Be", 0.5187, 0.0035, 0.6841], ["O", 0.0337, 0.4425, 0.8924], ["O", 0.4779, 0.0015, 0.3673], ["O", 0.508, 0.405, 0.8242], ["Be", 0.4634, 0.9474, 0.4266], ["Be", 0.9024, 0.1605, 0.7655], ["Be", 0.576, 0.6805, 0.3061], ["O", 0.6821, 0.0291, 0.3032], ["O", 0.4401, 0.0059, 0.8813], ["O", 0.3785, 0.833, 0.5517], ["Be", 0.5638, 0.77, 0.5923], ["O", 0.5338, 0.2362, 0.4871], ["Be", 0.6804, 0.7118, 0.6855], ["Be", 0.0004, 0.8541, 0.8019], ["Be", 0.1202, 0.8234, 0.3027], ["Be", 0.9411, 0.9647, 0.6183], ["O", 0.8451, 0.4239, 0.3134], ["O", 0.6613, 0.4472, 0.3643], ["Be", 0.0725, 0.2991, 0.4978], ["O", 0.7507, 0.4738, 0.4826], ["Be", 0.6786, 0.1439, 0.4601], ["O", 0.546, 0.9413, 0.7367], ["Be", 0.3687, 0.4854, 0.6587], ["O", 0.2082, 0.1156, 0.6812], ["O", 0.3152, 0.4455, 0.4932], ["O", 0.7448, 0.562, 0.6093], ["Be", 0.3192, 0.7849, 0.2928], ["Be", 0.6006, 0.6891, 0.7978], ["Be", 0.5582, 0.1879, 0.6135], ["O", 0.6641, 0.8105, 0.2851], ["O", 0.5011, 0.0667, 0.5733], ["O", 0.9703, 0.2169, 0.394], ["Be", 0.2313, 0.9514, 0.5297], ["O", 0.2029, 0.1932, 0.575], ["Be", 0.929, 0.0382, 0.5063], ["Be", 0.8898, 0.9545, 0.7354], ["O", 0.0794, 0.9288, 0.3066], ["Be", 0.0791, 0.1429, 0.691], ["O", 0.8745, 0.8576, 0.7812], ["Be", 0.6835, 0.7371, 0.41], ["O", 0.6762, 0.3136, 0.5841], ["Be", 0.6844, 0.3214, 0.8209], ["Be", 0.8346, 0.1274, 0.4182], ["O", 0.6348, 0.3836, 0.6812], ["Be", 0.9761, 0.349, 0.8385], ["O", 0.6636, 0.0195, 0.8661], ["Be", 0.2597, 0.5143, 0.4564], ["O", 0.9512, 0.4465, 0.7898], ["O", 0.3008, 0.4409, 0.6044], ["Be", 0.2037, 0.0665, 0.8256], ["O", 0.1201, 0.8515, 0.6867], ["Be", 0.793, 0.8988, 0.8202], ["Be", 0.2598, 0.9131, 0.4461], ["O", 0.0642, 0.2368, 0.649], ["Be", 0.989, 0.9764, 0.8771], ["O", 0.0831, 0.7356, 0.5872], ["O", 0.3409, 0.0393, 0.4918], ["O", 0.9164, 0.7018, 0.5021], ["Be", 0.8307, 0.6182, 0.6611], ["O", 0.2931, 0.8247, 0.7554], ["Be", 0.7055, 0.3673, 0.3326], ["O", 0.9739, 0.9942, 0.6834], ["Be", 0.3824, 0.666, 0.2777], ["O", 0.7995, 0.8483, 0.3788], ["O", 0.4399, 0.5825, 0.8027], ["Be", 0.7616, 0.6142, 0.4906], ["Be", 0.2488, 0.1209, 0.6119], ["O", 0.125, 0.0917, 0.8726], ["Be", 0.0388, 0.1473, 0.4151], ["O", 0.3577, 0.5926, 0.6961], ["O", 0.2228, 0.9812, 0.5911], ["Be", 0.1573, 0.2966, 0.7892], ["Be", 0.011, 0.8291, 0.4693], ["O", 0.9035, 0.5694, 0.4051], ["Be", 0.8135, 0.7061, 0.7661], ["O", 0.4401, 0.255, 0.7364], ["O", 0.0602, 0.4778, 0.3612], ["Be", 0.3383, 0.9585, 0.3497], ["O", 0.7516, 0.2551, 0.4999], ["Be", 0.9727, 0.7016, 0.3771], ["Be", 0.2045, 0.5563, 0.352], ["Be", 0.0848, 0.8541, 0.6119], ["O", 0.7211, 0.1376, 0.401], ["Be", 0.6857, 0.4217, 0.6213], ["Be", 0.5976, 0.8929, 0.2857], ["H", 0.4061, 0.4991, 0.2775], ["H", 0.536, 0.2005, 0.3328], ["H", 0.9817, 0.2799, 0.2803], ["H", 0.8598, 0.3574, 0.2988], ["H", 0.3418, 0.5462, 0.9127], ["H", 0.0051, 0.503, 0.8971], ["H", 0.8942, 0.604, 0.8947], ["H", 0.1548, 0.1781, 0.8816]]}, "structure_after_r2scan": {"lattice_angstrom": [[12.271, 0.0, 0.0], [-6.135, 10.627, 0.0], [0.0, 0.0, 23.857]], "sites_fractional": [["Mo", 0.2333, 0.7602, 0.0856], ["Te", 0.8986, 0.4253, 0.0104], ["Te", 0.8999, 0.4253, 0.16], ["Mo", 0.4019, 0.0955, 0.0825], ["Te", 0.0688, 0.7594, 0.0094], ["Te", 0.067, 0.7604, 0.1607], ["Mo", 0.2321, 0.2567, 0.081], ["Te", 0.9057, 0.9281, 0.0072], ["Te", 0.8994, 0.9238, 0.1572], ["Mo", 0.4018, 0.5936, 0.0803], ["Te", 0.0664, 0.2603, 0.0066], ["Te", 0.0684, 0.2567, 0.1584], ["Mo", 0.569, 0.9262, 0.0809], ["Te", 0.2293, 0.5942, 0.0098], ["Te", 0.2375, 0.5919, 0.1579], ["Mo", 0.5701, 0.4262, 0.081], ["Te", 0.2348, 0.0908, 0.0066], ["Te", 0.2353, 0.0942, 0.1585], ["Mo", 0.7353, 0.7584, 0.0799], ["Te", 0.4008, 0.4247, 0.0058], ["Te", 0.4005, 0.4242, 0.1544], ["Mo", 0.9019, 0.0932, 0.0824], ["Te", 0.5682, 0.7602, 0.0042], ["Te", 0.5699, 0.7596, 0.1541], ["Mo", 0.7321, 0.2582, 0.0842], ["Te", 0.3975, 0.9233, 0.009], ["Te", 0.4054, 0.9309, 0.1578], ["Mo", 0.9009, 0.5939, 0.0843], ["Te", 0.5688, 0.2586, 0.0066], ["Te", 0.567, 0.2613, 0.1589], ["Mo", 0.0698, 0.9264, 0.0835], ["Te", 0.7377, 0.5922, 0.0056], ["Te", 0.7323, 0.5936, 0.1578], ["Mo", 0.0663, 0.4239, 0.0842], ["Te", 0.7362, 0.0958, 0.0072], ["Te", 0.7334, 0.09, 0.1578], ["Be", 0.0986, 0.5159, 0.4922], ["O", 0.3687, 0.9176, 0.6579], ["Be", 0.4397, 0.1183, 0.8576], ["O", 0.4451, 0.5894, 0.268], ["O", 0.1312, 0.8319, 0.4909], ["Be", 0.388, 0.2596, 0.7976], ["O", 0.2013, 0.5918, 0.8064], ["O", 0.4571, 0.4596, 0.6966], ["Be", 0.9634, 0.5229, 0.343], ["Be", 0.8019, 0.0666, 0.86], ["Be", 0.1599, 0.4826, 0.8615], ["O", 0.7834, 0.679, 0.7013], ["Be", 0.914, 0.891, 0.4137], ["O", 0.2978, 0.2197, 0.4706], ["Be", 0.1869, 0.1816, 0.5108], ["Be", 0.106, 0.9415, 0.3728], ["Be", 0.8406, 0.3161, 0.7561], ["O", 0.8625, 0.9802, 0.869], ["O", 0.5565, 0.625, 0.3642], ["Be", 0.8902, 0.5316, 0.4708], ["Be", 0.5106, 0.9363, 0.5437], ["Be", 0.3556, 0.7901, 0.6164], ["Be", 0.5737, 0.8657, 0.8492], ["Be", 0.3617, 0.0101, 0.6122], ["O", 0.7105, 0.0003, 0.6615], ["O", 0.325, 0.8248, 0.4431], ["Be", 0.6828, 0.909, 0.4889], ["Be", 0.623, 0.2549, 0.7112], ["O", 0.6826, 0.6192, 0.8008], ["Be", 0.4012, 0.4309, 0.8163], ["Be", 0.3576, 0.5069, 0.5496], ["O", 0.9466, 0.6013, 0.6757], ["O", 0.6326, 0.9088, 0.554], ["O", 0.4419, 0.4279, 0.4103], ["Be", 0.1619, 0.2924, 0.5969], ["O", 0.89, 0.0296, 0.5781], ["Be", 0.4491, 0.5614, 0.7354], ["Be", 0.0244, 0.2926, 0.6986], ["Be", 0.4199, 0.8524, 0.7732], ["Be", 0.2451, 0.8175, 0.6937], ["Be", 0.9969, 0.9908, 0.318], ["O", 0.6229, 0.778, 0.46], ["O", 0.641, 0.7984, 0.8312], ["O", 0.1076, 0.3683, 0.8174], ["O", 0.1056, 0.44, 0.7098], ["O", 0.8866, 0.2291, 0.2735], ["O", 0.7956, 0.9939, 0.7597], ["O", 0.7173, 0.6848, 0.5311], ["O", 0.4217, 0.793, 0.8344], ["O", 0.9901, 0.8127, 0.4045], ["Be", 0.8767, 0.792, 0.535], ["Be", 0.5772, 0.0718, 0.8701], ["O", 0.7472, 0.4536, 0.831], ["O", 0.9492, 0.6946, 0.778], ["O", 0.4847, 0.6356, 0.5496], ["O", 0.0424, 0.1866, 0.7494], ["O", 0.4458, 0.8087, 0.2703], ["O", 0.0534, 0.2965, 0.5591], ["Be", 0.0326, 0.6864, 0.527], ["O", 0.0215, 0.6746, 0.3232], ["Be", 0.3473, 0.1655, 0.6893], ["Be", 0.3849, 0.1679, 0.4747], ["Be", 0.9995, 0.7124, 0.7171], ["Be", 0.3557, 0.3602, 0.4585], ["O", 0.2833, 0.3097, 0.7978], ["O", 0.0036, 0.8484, 0.8703], ["O", 0.082, 0.3951, 0.4592], ["O", 0.8855, 0.006, 0.2974], ["O", 0.8123, 0.1839, 0.6013], ["Be", 0.3111, 0.7455, 0.4968], ["Be", 0.7572, 0.2465, 0.563], ["Be", 0.0596, 0.7586, 0.8768], ["Be", 0.9517, 0.1889, 0.5958], ["Be", 0.6959, 0.6451, 0.5926], ["O", 0.5876, 0.2009, 0.8593], ["O", 0.6989, 0.6079, 0.4304], ["Be", 0.2147, 0.5633, 0.6863], ["O", 0.3367, 0.1336, 0.8326], ["O", 0.4009, 0.1533, 0.6318], ["Be", 0.207, 0.7206, 0.805], ["O", 0.7022, 0.2736, 0.7628], ["Be", 0.7582, 0.1483, 0.6645], ["O", 0.6563, 0.7271, 0.6256], ["Be", 0.5812, 0.5026, 0.3889], ["O", 0.4702, 0.7779, 0.6358], ["O", 0.2402, 0.6019, 0.495], ["O", 0.5425, 0.0064, 0.4788], ["O", 0.872, 0.1934, 0.8272], ["Be", 0.0914, 0.4666, 0.7733], ["O", 0.059, 0.1572, 0.4809], ["Be", 0.4784, 0.0839, 0.5093], ["O", 0.8701, 0.2319, 0.7144], ["Be", 0.6643, 0.3178, 0.5035], ["Be", 0.7747, 0.8825, 0.3222], ["O", 0.2568, 0.8647, 0.2982], ["O", 0.237, 0.9621, 0.3907], ["Be", 0.7458, 0.0057, 0.5967], ["O", 0.2051, 0.6765, 0.6592], ["O", 0.0329, 0.0278, 0.3845], ["Be", 0.7464, 0.5073, 0.4119], ["O", 0.1956, 0.7828, 0.8601], ["O", 0.6032, 0.1398, 0.6717], ["Be", 0.8198, 0.0903, 0.2908], ["O", 0.5755, 0.7061, 0.726], ["Be", 0.3393, 0.8563, 0.8683], ["O", 0.9294, 0.9013, 0.4854], ["Be", 0.0669, 0.6454, 0.6377], ["Be", 0.4743, 0.7145, 0.6873], ["O", 0.0026, 0.5521, 0.5052], ["Be", 0.6436, 0.4892, 0.8228], ["O", 0.6102, 0.2123, 0.3227], ["Be", 0.5138, 0.3735, 0.7063], ["Be", 0.0212, 0.3538, 0.3993], ["O", 0.2971, 0.5539, 0.8864], ["O", 0.9612, 0.6086, 0.8779], ["O", 0.2922, 0.5282, 0.3924], ["Be", 0.6183, 0.086, 0.3464], ["O", 0.2537, 0.6361, 0.3024], ["Be", 0.1237, 0.9662, 0.713], ["Be", 0.4186, 0.5323, 0.3882], ["O", 0.1165, 0.9635, 0.7773], ["Be", 0.6762, 0.9582, 0.7224], ["Be", 0.8933, 0.5323, 0.8181], ["Be", 0.3516, 0.6308, 0.8296], ["O", 0.9507, 0.8475, 0.5932], ["Be", 0.5958, 0.6875, 0.5086], ["O", 0.8087, 0.0291, 0.4702], ["Be", 0.5102, 0.991, 0.6844], ["O", 0.0292, 0.4271, 0.8941], ["O", 0.4674, 0.9896, 0.3672], ["O", 0.5014, 0.3929, 0.8243], ["Be", 0.454, 0.934, 0.4261], ["Be", 0.8935, 0.1465, 0.7665], ["Be", 0.5658, 0.6729, 0.3052], ["O", 0.6734, 0.0237, 0.3019], ["O", 0.43, 0.9923, 0.8762], ["O", 0.3693, 0.8201, 0.5518], ["Be", 0.5551, 0.7565, 0.5927], ["O", 0.5249, 0.2229, 0.4866], ["Be", 0.6744, 0.7013, 0.6856], ["Be", 0.9944, 0.8425, 0.8031], ["Be", 0.1095, 0.8127, 0.3011], ["Be", 0.9308, 0.9508, 0.6188], ["O", 0.8374, 0.4108, 0.3142], ["O", 0.653, 0.4358, 0.3638], ["Be", 0.0628, 0.2864, 0.498], ["O", 0.7412, 0.461, 0.4823], ["Be", 0.6693, 0.1315, 0.4599], ["O", 0.5368, 0.9286, 0.7371], ["Be", 0.3617, 0.4735, 0.6589], ["O", 0.2002, 0.1024, 0.6811], ["O", 0.3057, 0.4307, 0.4937], ["O", 0.7378, 0.5507, 0.6096], ["Be", 0.3138, 0.7819, 0.2928], ["Be", 0.594, 0.6763, 0.7982], ["Be", 0.5501, 0.1756, 0.6136], ["O", 0.6535, 0.8056, 0.2881], ["O", 0.4933, 0.054, 0.5735], ["O", 0.9621, 0.2062, 0.3943], ["Be", 0.2223, 0.9375, 0.5299], ["O", 0.1945, 0.181, 0.5747], ["Be", 0.9198, 0.0258, 0.5062], ["Be", 0.8833, 0.9433, 0.7367], ["O", 0.0679, 0.9172, 0.3069], ["Be", 0.0699, 0.1296, 0.6915], ["O", 0.8677, 0.846, 0.7823], ["Be", 0.674, 0.7249, 0.4093], ["O", 0.6675, 0.3011, 0.5842], ["Be", 0.6764, 0.3094, 0.8213], ["Be", 0.8256, 0.1165, 0.4178], ["O", 0.6292, 0.3726, 0.6814], ["Be", 0.9685, 0.3338, 0.8404], ["O", 0.6535, 0.005, 0.8669], ["Be", 0.2503, 0.5004, 0.4571], ["O", 0.944, 0.4332, 0.7917], ["O", 0.2915, 0.4286, 0.6049], ["Be", 0.1942, 0.0571, 0.8247], ["O", 0.1116, 0.8381, 0.6867], ["Be", 0.7847, 0.8849, 0.8215], ["Be", 0.2501, 0.8996, 0.4458], ["O", 0.0556, 0.2239, 0.6495], ["Be", 0.9806, 0.9655, 0.8787], ["O", 0.0733, 0.7212, 0.5876], ["O", 0.3323, 0.0258, 0.4922], ["O", 0.9073, 0.6899, 0.5025], ["Be", 0.8231, 0.605, 0.6621], ["O", 0.2839, 0.8095, 0.7559], ["Be", 0.6979, 0.3561, 0.3322], ["O", 0.9645, 0.981, 0.6837], ["Be", 0.3738, 0.6637, 0.2725], ["O", 0.7906, 0.8373, 0.3794], ["O", 0.4353, 0.5706, 0.8018], ["Be", 0.7532, 0.6026, 0.4904], ["Be", 0.2391, 0.1074, 0.6115], ["O", 0.1127, 0.0879, 0.867], ["Be", 0.0304, 0.1363, 0.4153], ["O", 0.351, 0.5811, 0.6964], ["O", 0.214, 0.9676, 0.5912], ["Be", 0.1479, 0.2788, 0.791], ["Be", 0.002, 0.8155, 0.4691], ["O", 0.8945, 0.5572, 0.405], ["Be", 0.808, 0.6947, 0.7669], ["O", 0.4333, 0.2429, 0.7359], ["O", 0.0549, 0.4688, 0.3615], ["Be", 0.3283, 0.95, 0.3494], ["O", 0.7431, 0.2424, 0.5], ["Be", 0.9638, 0.6891, 0.3765], ["Be", 0.2, 0.5492, 0.3531], ["Be", 0.0754, 0.8402, 0.6123], ["O", 0.7119, 0.1271, 0.4008], ["Be", 0.679, 0.4101, 0.6213], ["Be", 0.5877, 0.8874, 0.2842], ["H", 0.3997, 0.4992, 0.2706], ["H", 0.5253, 0.1914, 0.3312], ["H", 0.9758, 0.2735, 0.2798], ["H", 0.8522, 0.3449, 0.298], ["H", 0.3369, 0.5238, 0.9119], ["H", 0.0008, 0.487, 0.901], ["H", 0.8866, 0.5904, 0.899], ["H", 0.1571, 0.1582, 0.8917]]}, "definitions": "The barrier for holes is the channel's valence edge less the insulator's, and that for electrons is the insulator's conduction edge less the channel's. By our own rule, the glass's valence edge passes over one filled level for every 20 anions, which in oxides usually puts it 0.2 to 0.7 eV under the highest, and with nitrogen can put it further. Its conduction edge passes over up to as many empty levels that are spread over fewer than ten atoms.", "run_times": ["r²SCAN and HSE06 on the channel in our DFT code, 2 runs (3 to 12 atoms): 17 to 235 s each on 16 vCPUs (AMD EPYC, Intel Xeon).", "melt, quench and vibrations of the glass with PET-MAD, 6 runs (152 atoms): 3,662 to 5,825 s each on 4 vCPUs (AMD EPYC).", "r²SCAN relaxation of the glass in our DFT code, 6 runs (152 atoms): 61 to 230 s each on 16 vCPUs (AMD EPYC, Intel Xeon).", "levels of the glass in our DFT code, once with HSE06 and twice with dielectric-dependent PBE0, 6 runs (152 atoms): 126 to 235 s each on 16 vCPUs (AMD EPYC, Intel Xeon).", "melt and quench of the film with PET-MAD, 16 runs (220 atoms): 1,526 to 5,645 s each on 4 vCPUs (AMD EPYC, Intel Xeon).", "relaxation of the sheet on the film with PET-MAD and D3, 16 runs (256 atoms): 835 to 1,435 s each on 4 vCPUs (AMD EPYC).", "r²SCAN+rVV10 relaxation of the stack in our DFT code, 16 runs (256 atoms): 81 to 168 s each on 16 vCPUs (AMD EPYC)."]}